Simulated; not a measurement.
{"formula": "Ta2Te3", "space_group": "C2/m", "property": "one free layer's structure and bands, and the energy to peel it off the crystal", "method": {"name": "r²SCAN+rVV10", "program": "dft", "known_error": "In our tests its exfoliation energies lay within the wide scatter of measurements for three crystals and 35% under the one measurement for a fourth, and of gapless layers only graphene has been compared, whose work function it put 0.3 eV too low."}, "notes": ["The layer's values leave out spin–orbit coupling.", "The shortest contact between the crystal's layers is Te–Te.", "The layer was relaxed with about 14 Å of vacuum between its images, keeping its symmetry, and wasn't tested for distortions or unstable vibrations. Its cell is converged to about 0.3% by its stress, with any steps made between relaxations in fixed cells.", "The space group and the ground state are the bulk crystal's, as are the sizes of the errors in the later notes, though their warnings about the method hold for the layer too."], "caution": "The crystal's structure or ground state is in some doubt; see the notes after the results.", "values": {"exfoliation_energy_meV_per_Å2": 21.5, "exfoliation_energy_meV_per_atom": 78, "layer_band_gap_eV": 0.0, "layer_states_at_fermi_level_per_eV_per_atom": 0.42, "layer_work_function_eV": 4.79, "layer_magnetic_order": "none", "layer_thickness_between_outermost_nuclei_Å": 4.89, "layer_strain_when_freed_percent": {"least": -2.0, "greatest": -0.1}, "layer_spacing_in_the_crystal_Å": 7.33, "shortest_contact_between_layers_Å": 3.82}, "structure": {"free_layer": {"layer_group_in_its_standard_setting": "c2/m11", "cell": {"a": 3.448, "b": 10.4, "gamma": 99.54}, "columns": ["element", "x", "y", "height_Å"], "atoms": [["Ta", 0.3047, 0.6094, -0.425], ["Ta", 0.9262, 0.8525, -0.165], ["Ta", 0.0738, 0.1475, 0.165], ["Ta", 0.6953, 0.3906, 0.425], ["Te", 0.8486, 0.6972, -2.446], ["Te", 0.5095, 0.0191, -1.724], ["Te", 0.1757, 0.3513, -1.718], ["Te", 0.8243, 0.6486, 1.718], ["Te", 0.4904, 0.9809, 1.724], ["Te", 0.1514, 0.3028, 2.446]], "relaxed_in": "r²SCAN+rVV10"}, "bulk_crystal": {"cell": {"a": 14.675, "b": 3.518, "c": 12.292, "beta": 123.48}, "sites": [["Ta", "4i", 0.0835, 0, 0.1448], ["Ta", "4i", 0.2721, 0, 0.6117], ["Te", "4i", 0.0695, 0, 0.3611], ["Te", "4i", 0.3103, 0, 0.2878], ["Te", "4i", 0.3968, 0, 0.0277]], "relaxed_in": "r²SCAN+rVV10", "starting_structure": "a measured one from the Crystallography Open Database"}}, "ground_state": {"method": "r²SCAN+rVV10", "program": "dft", "energy_above_hull_meV_per_atom": 0, "magnetic_order": "none"}, "notes_on_the_results": {"notes": ["The remaining notes are on the crystal's structure and ground state.", "Learned potentials relaxed some other structures of this formula and put them higher, and DFT didn't calculate them, so one may still be lower."]}, "run_times": {"this_property": ["r²SCAN+rVV10 single point, 10 runs (10 atoms): from 32 s (96 k-points, cell with vacuum) to 4.7 min (96 k-points, spin-polarised, cell with vacuum) on 16 vCPUs, summing to 16 min.", "r²SCAN+rVV10 relaxation in a fixed cell, 5 runs (10 atoms, 96 k-points, cell with vacuum): from 1.8 min (3 steps) to 3.2 min (5 steps) on 16 vCPUs, summing to 14 min.", "r²SCAN+rVV10 single point with band energies (10 atoms, 96 k-points, bands at 96 k-points, cell with vacuum): 63 s on 16 vCPUs (AMD EPYC).", "Together these used 8.4 vCPU-hours."]}}